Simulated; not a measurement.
{"formula": "As2O3", "space_group": "P4_2/n", "property": "relaxed structure and formation energy", "method": {"name": "r²SCAN+rVV10", "program": "dft", "known_error": "On layered crystals in our tests, it missed measured formation enthalpies by 0.08 eV per atom and volumes by 1.9% on average. Its competing phases and elements may have used any of our builds. Put on one zero, their energies agreed within 0.13 meV per atom in nine of ten, but about one magnetic run in fifty ended in another state."}, "notes": ["The hull is built from a list of measured and predicted phases of these elements, in the same method. Most of those were relaxed by a learned potential and then loosely by DFT, which in a few left the potential's cell as it was.", "A label such as O1 counts that element's sites, in the structure's order.", "The formation energy is relative to grey As and O₂ molecules.", "The gap in r²SCAN+rVV10 is typically 20 to 30% too narrow, by our tests."], "caution": "Some of these results are doubtful; see the notes after them.", "values": {"formation_energy_eV_per_atom": -1.256, "energy_above_hull_meV_per_atom": 43, "cohesive_energy_eV_per_atom": 4.19, "band_gap_eV": 3.83, "gap_is_direct": true, "least_direct_gap_eV": 3.83, "density_g_per_cm3": 3.85, "volume_Å3_per_atom": 17.06, "magnetic_order": "none", "dimensions_of_bonding": 2, "is_polar": false, "nearest_neighbours_Å": {"As–O": 1.79}, "neighbours": {"As": "3 O (2 at 1.79 and 1 at 1.81 Å) [AsO₃ trigonal pyramid]", "O1": "2 As at 1.79 Å (131° apart)", "O2": "2 As at 1.79 and 1.81 Å (128° apart)"}, "lowest_mixture_of_other_formulas": [{"formula": "As4O7", "space_group": "P2_1/c", "share_of_atoms": 0.943, "formation_energy_eV_per_atom": -1.244, "structure_is_by_analogy": true}, {"formula": "As", "share_of_atoms": 0.057}], "energy_above_that_mixture_meV_per_atom": -83}, "measured": ["Measured on As2O3 (phase not stated): band gap 4.0 eV.", "Measured on As2O3 (monoclinic, P21/c): band gap 4.0 eV.", "Measured on As2O3 (phase not stated): band gap 4.0 eV (approximate value).", "Measured on As2O3 (phase not stated): cohesive energy 4.16 eV per atom (heats of formation).", "Measured on As4O6 (arsenolite, Fd-3m): cohesive energy 4.1007 eV per atom (0 K).", "Measured on As2O3 (arsenolite (cubic), Fd-3m): density 3.865 g/cm³ (298 K).", "Measured on As2O3 (arsenolite, Fd-3m): density 3.86 g/cm³ (298 K).", "Measured on As2O3 (amorphous): density 3.702 g/cm³.", "Measured on As2O3 (phase not stated): formation enthalpy -657 kJ/mol (298 K).", "Measured on As2O3 (phase not stated): formation enthalpy -157 kcal/mol (298 K).", "Measured on As2O3 (monoclinic (claudetite), P21/c): formation enthalpy -654.8 kJ/mol (298 K).", "Measured on As2O3 (P21/c): volume 15.41 Å³/atom (diffraction).", "Measured on As2O3 (P21/c): volume 16.56 Å³/atom (diffraction).", "Measured on As2O3 (P21/c): volume 15.30 Å³/atom (diffraction)."], "structure": {"origin_choice": 2, "cell": {"a": 6.888, "c": 7.193}, "sites": [["As", "8g", 0.0171, 0.7129, 0.1196], ["O", "4e", 0.75, 0.25, 0.2765], ["O", "8g", 0.0587, 0.4051, 0.6682]], "relaxed_in": "r²SCAN+rVV10", "before_relaxation": {"source": "a calculated one from the Alexandria database", "space_group": "P4_2/n", "origin_choice": 2, "cell": {"a": 6.985, "c": 8.735}, "sites": [["As", "8g", 0.0279, 0.6956, 0.1573], ["O", "4e", 0.75, 0.25, 0.2405], ["O", "8g", 0.0724, 0.4096, 0.6687]]}}, "notes_on_the_results": {"notes": ["DFT reaches this structure both by itself and after a learned potential has taken the relaxation's first steps. No distortion of lower symmetry was looked for, except any that an order of spins or orbitals brings, so the crystal may be unstable against one.", "The crystal's relaxation moved far from the starting structure.", "Through its 3 O, As shares corners with 3 As (As–O–As 128 to 131°).", "The strongest bonds, judged by their lengths, form layers, and the shortest contact between those is O–O at 2.87 Å.", "The crystal lies 43 meV per atom above another structure of this formula, a measured one (COD 9009693) in space group P2_1/c. That structure has a formation energy of −1.299 eV per atom and 15.3 Å³ per atom, and is listed with 20 atoms in its primitive cell. On its own mesh of k-points, that structure's gap is 4.2 eV in r²SCAN+rVV10.", "No moments survive from a start with parallel spins.", "The band gap is direct, at a point near k = (0, 0, 0.42). The valence bands are as high at a point near k = (0.14, 0.04, 0.47), to within 0.01 eV. Here k is in the reciprocal axes of the conventional cell."]}, "run_times": {"relaxation_and_ground_state": ["The learned potential PET-MAD, first guess at the structure, which DFT may not use (20 atoms): 17 s on 4 vCPUs (AMD EPYC).", "r²SCAN+rVV10 single point (20 atoms, 36 k-points, spin-polarised): 30 s on 4 vCPUs (Intel Xeon).", "r²SCAN+rVV10 single point (20 atoms, 36 k-points, spin-polarised): 17 s on 16 vCPUs (Intel Xeon).", "r²SCAN+rVV10 relaxation, 4 runs (20 atoms): from 10 s (3×3×3 k-mesh, 8 steps) to 21 s (36 k-points, 8 steps) on 16 vCPUs (Intel Xeon), summing to 51 s.", "r²SCAN+rVV10 single point with band energies, 3 runs (20 atoms, 36 k-points): from 7 s (bands at 18 k-points) to 9 s (bands at 41 k-points) on 16 vCPUs (Intel Xeon), summing to 24 s.", "Together these used 28 vCPU-minutes."]}}